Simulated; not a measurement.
{"title": "Pd dissolved in RhAl", "series": ["Guests in RhAl, on the Al site", "Guests in RhAl, on the Rh site", "Pd in intermetallic compounds, on a host atom's site"], "method": "Plane-wave PAW DFT in our DFT code, in a neutral periodic cell of the ideal crystal, of fixed size, at 0 K, with no zero-point energy or spin–orbit coupling. The learned potential PET-OMat-S 1.0 proposed starting structures, and gives none of the values. r²SCAN relaxed them with quicker settings: a 2×2×2 k-mesh, a smearing of 0.2 eV, coarser grids, larger cores for a host's late metals, and plane waves that fade out around 390 eV. r²SCAN's energies are single points at those structures, on a 8×8×8 mesh (interpolated from a coarser one) with that cutoff at 450 eV and a search for lower electronic and magnetic states, and are extrapolated from a smearing of 0.1 eV to none. PBEsol, RPBE and optB86b-vdW gave single points on the coarse mesh, with spin only where r²SCAN has moments and with those structures stretched to each one's own lattice, and take r²SCAN's correction for the mesh.", "definitions": "A solution energy is that of putting one guest atom in the crystal, and is positive where that costs energy. The guest comes from face-centred cubic Pd. A removed host atom goes to a reservoir at either of two limits. Each is where the host meets that pure element (face-centred cubic Rh; face-centred cubic Al) or, if that comes first, where the other element's vacancies cost nothing. Each method has its own limits, which are named as in r²SCAN. These are outer bounds, which ignore antisites, the host's other compounds and any that the guest would form. A relaxation volume is by how much the defect would swell a free crystal, from the cell's pressure. The strain energy is roughly what that swelling would take off the solution energy, and hasn't been taken off. A route's highest saddle includes the making of any vacancy, and so is its activation energy in equilibrium, along its easiest direction. Routes and sites that aren't listed aren't compared, and may be lower.", "known_errors": "These solution energies haven't been checked against measurements. In compounds, activation energies were on average 51% off the measured ones, and 9 of 10 were too high. That misses our mark for the values. In tests, a final mesh 1.6 times as dense moved 9 solution energies by 0.03 eV on average (0.9% of their size, and 0.06 eV at most). Cells of twice the size moved 15 solution energies by 0.05 eV on average (1.4% of their size, and 0.19 eV at most). VASP in our DFT code's place moved 9 solution energies by 0.01 eV on average (0.3% of their size, and 0.03 eV at most).", "doubts": ["Some of these results are doubtful; see the notes after them."], "host": {"name": "RhAl", "structure": "CsCl type", "space_group": "Pm-3m (221)", "r²SCAN lattice constants, Å": [2.979, 2.979, 2.979], "r²SCAN bulk modulus, GPa": 213, "supercell": "108 sites, at least 12.64 Å from their images", "formation energy, eV per atom": {"r²SCAN": -1.16, "PBEsol": -1.09, "RPBE": -1.06, "optB86b-vdW": -1.07}, "r²SCAN mean Bader charges, e": {"Rh": -2.15, "Al": 2.15}, "r²SCAN chemical potentials, in eV from the pure elements'": {"Rh-rich (where Al vacancies cost nothing)": {"Rh": -0.2, "Al": -2.13}, "Al-rich (where Rh vacancies cost nothing)": {"Rh": -1.98, "Al": -0.34}}}, "sites": {"on the Rh site": {"solution energy, eV": {"against pure Rh": {"r²SCAN": 0.87, "PBEsol": 0.69, "RPBE": 0.74, "optB86b-vdW": 0.73}, "Rh-rich (where Al vacancies cost nothing)": {"r²SCAN": 0.67, "PBEsol": 0.69, "RPBE": 0.5, "optB86b-vdW": 0.61}, "Al-rich (where Rh vacancies cost nothing)": {"r²SCAN": -1.11, "PBEsol": -1.24, "RPBE": -1.08, "optB86b-vdW": -1.12}}, "agreement": "r²SCAN, PBEsol, RPBE and optB86b-vdW put its value against pure Rh from 0.69 to 0.87 eV, a spread of 21% of r²SCAN's value.", "in r²SCAN": {"guest's nearest atoms' distances, Å": {"Al": [2.61, 2.61, 2.61, 2.61, 2.61, 2.61, 2.61, 2.61], "Rh": [2.98, 2.98, 2.98, 2.98, 2.98, 2.98]}, "guest's Bader charge, e": -1.72, "guest's Bader volume, Å³": 20.4, "guest's moment, μB": 0.0, "relaxation volume, Å³": 2.1, "those distances in the perfect crystal, Å": {"Al": [2.58, 2.58, 2.58, 2.58, 2.58, 2.58, 2.58, 2.58], "Rh": [2.98, 2.98, 2.98, 2.98, 2.98, 2.98]}, "guest's distance from the site, Å": 0.0, "largest move of a host atom, Å": 0.03, "strain energy of the fixed cell, eV": 0.0, "atoms around the guest (x y z from it, Å)": "Al -1.50 1.50 1.50; Al -1.50 -1.50 1.50; Al -1.50 1.50 -1.50; Al 1.50 1.50 -1.50; Al -1.50 -1.50 -1.50; Al 1.50 1.50 1.50; Al 1.50 -1.50 -1.50; Al 1.50 -1.50 1.50; Rh 0.00 0.00 -2.98; Rh 0.00 0.00 2.98; Rh 0.00 2.98 0.00; Rh -2.98 0.00 0.00; Rh 0.00 -2.98 0.00; Rh 2.98 0.00 0.00"}}, "on the Al site": {"solution energy, eV": {"against pure Al": {"r²SCAN": 2.04, "PBEsol": 1.88, "RPBE": 1.76, "optB86b-vdW": 1.78}, "Rh-rich (where Al vacancies cost nothing)": {"r²SCAN": -0.09, "PBEsol": -0.3, "RPBE": -0.13, "optB86b-vdW": -0.24}, "Al-rich (where Rh vacancies cost nothing)": {"r²SCAN": 1.7, "PBEsol": 1.64, "RPBE": 1.45, "optB86b-vdW": 1.49}}, "agreement": "r²SCAN, PBEsol, RPBE and optB86b-vdW put its value against pure Al from 1.76 to 2.04 eV, a spread of 14% of r²SCAN's value.", "in r²SCAN": {"guest's nearest atoms' distances, Å": {"Rh": [2.67, 2.67, 2.67, 2.67, 2.67, 2.67, 2.67, 2.67], "Al": [2.92, 2.92, 2.92, 2.92, 2.92, 2.92]}, "guest's Bader charge, e": -0.4, "guest's Bader volume, Å³": 14.8, "guest's moment, μB": 0.0, "relaxation volume, Å³": 3.1, "those distances in the perfect crystal, Å": {"Rh": [2.58, 2.58, 2.58, 2.58, 2.58, 2.58, 2.58, 2.58], "Al": [2.98, 2.98, 2.98, 2.98, 2.98, 2.98]}, "guest's distance from the site, Å": 0.0, "largest move of a host atom, Å": 0.09, "strain energy of the fixed cell, eV": 0.0, "atoms around the guest (x y z from it, Å)": "Rh -1.54 1.54 1.54; Rh -1.54 1.54 -1.54; Rh 1.54 1.54 -1.54; Rh -1.54 -1.54 -1.54; Rh 1.54 -1.54 -1.54; Rh -1.54 -1.54 1.54; Rh 1.54 1.54 1.54; Rh 1.54 -1.54 1.54; Al 0.00 0.00 -2.92; Al 0.00 0.00 2.92; Al -2.92 0.00 0.00; Al 0.00 2.92 0.00; Al 0.00 -2.92 0.00; Al 2.92 0.00 0.00"}}}, "compared": {"Rh-rich (where Al vacancies cost nothing)": {"lowest of these sites": {"r²SCAN": "Al site", "PBEsol": "Al site", "RPBE": "Al site", "optB86b-vdW": "Al site"}, "each route's highest saddle over the guest on its lowest site, eV": {"by Rh vacancies": {"r²SCAN": 5.94, "PBEsol": 6.28, "RPBE": 5.23, "optB86b-vdW": 5.76}, "by Al vacancies": {"r²SCAN": 3.32, "PBEsol": 3.2, "RPBE": 2.97, "optB86b-vdW": 3.04}}, "lowest of these routes": {"r²SCAN": "by Al vacancies", "PBEsol": "by Al vacancies", "RPBE": "by Al vacancies", "optB86b-vdW": "by Al vacancies"}}, "Al-rich (where Rh vacancies cost nothing)": {"lowest of these sites": {"r²SCAN": "Rh site", "PBEsol": "Rh site", "RPBE": "Rh site", "optB86b-vdW": "Rh site"}, "each route's highest saddle over the guest on its lowest site, or in a pair with a vacancy where that lies lower, eV": {"by Rh vacancies": {"r²SCAN": 3.57, "PBEsol": 3.51, "RPBE": 3.15, "optB86b-vdW": 3.32}, "by Al vacancies": {"r²SCAN": 8.08, "PBEsol": 8.17, "RPBE": 7.23, "optB86b-vdW": 7.52}}, "such a pair's depth under the lowest site, with its vacancy paid for and with no clusters, eV": {"on Rh sites": {"r²SCAN": 0.17, "PBEsol": 0.16, "RPBE": 0.14, "optB86b-vdW": 0.14}}, "lowest of these routes": {"r²SCAN": "by Rh vacancies", "PBEsol": "by Rh vacancies", "RPBE": "by Rh vacancies", "optB86b-vdW": "by Rh vacancies"}}}, "notes_on_the_results": {"doubts": ["In r²SCAN the guest and a vacancy on the Al sites still repel by 0.23 eV when 5.16 Å apart. If that comes from the cell's size, that site's solution, binding and activation energies are off by up to as much.", "The route by Rh vacancies has doubts, which its own record lists.", "The route by Al vacancies has doubts, which its own record lists."]}, "run_times": ["r²SCAN relaxation of the perfect supercell, in our DFT code (108 atoms): 87 s on 16 vCPUs (AMD EPYC).", "r²SCAN single points at the full cutoff, on the fine mesh with a search for lower electronic states, and on the coarse mesh, in our DFT code, 3 runs (108 atoms): 43 to 45 s each on one H100.", "single points in PBEsol, RPBE, optB86b-vdW, in our DFT code, 3 runs (108 atoms): 10 to 15 s each on one H100.", "relaxations of a reference crystal or molecule in each functional, in our DFT code, 8 runs (1 to 2 atoms): 5 to 16 s each on 8 vCPUs (AMD EPYC, Intel Xeon).", "a search for single sites' forms with the learned potential PET-OMat-S 1.0, which only proposes structures, 2 runs (108 atoms): 28 to 29 s each on 4 vCPUs (Intel Xeon).", "r²SCAN relaxations of one site, in our DFT code, 2 runs (108 atoms): 39 to 57 s each on 8 vCPUs (AMD EPYC 9755)."]}